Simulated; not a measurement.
{"formula": "RbHoP4O12", "space_group": "P2_1/c", "property": "Bader charges", "method": {"name": "r²SCAN, with Bader's analysis of the density", "program": "our DFT code", "known_error": "In our tests on ten compounds of lanthanides with 4f in the core, our DFT code's charge on the lanthanide was 0.03 to 0.08 e higher than VASP's, and no other element's differed by more."}, "notes": ["Sites are numbered by element in the order of the structure's list, and are given only where an element's atoms differ by 0.05 e or more.", "A Bader charge is not an oxidation state: in a salt it's usually smaller, and in an alloy it also counts how the atoms share the space.", "Our own script averages the atoms' charges, and gives any maximum of the density on a bond between two like atoms of a non-metal or metalloid to those atoms.", "The remaining notes are on the crystal's structure and ground state.", "Ho is calculated as trivalent, with its 4f electrons held in the core, so their moment and levels are left out. Its PAW file is pslibrary's, regenerated with an added f projector that was set by agreement with VASP.", "The gap in r²SCAN is usually too narrow, but the 4f levels that are left out, above all Pr's and Tb's, can really lie inside a wide gap, and make the real one narrower still."], "values": {"mean_charges_e": {"Rb": 0.91, "Ho": 2.38, "P": 3.87, "O": -1.56}, "charges_of_unlike_sites_e": {"O1": -1.59, "O2": -1.55, "O3": -1.55, "O4": -1.6, "O5": -1.54, "O6": -1.61, "O7": -1.61, "O8": -1.55, "O9": -1.55, "O10": -1.55, "O11": -1.54, "O12": -1.55}, "mean_basin_volumes_Å3": {"Rb": 26.8, "Ho": 12.6, "P": 2.9, "O": 15.4}}, "structure": {"cell": {"a": 10.255, "b": 8.845, "c": 12.734, "beta": 124.32}, "sites": [["Rb", "4e", 0.2348, 0.0639, 0.043], ["Ho", "4e", 0.3158, 0.7277, 0.8174], ["P", "4e", 0.0248, 0.0244, 0.2792], ["P", "4e", 0.1983, 0.611, 0.0241], ["P", "4e", 0.3259, 0.1712, 0.3669], ["P", "4e", 0.3894, 0.0927, 0.742], ["O", "4e", 0.037, 0.5494, 0.9002], ["O", "4e", 0.0725, 0.5864, 0.7182], ["O", "4e", 0.1344, 0.5933, 0.3024], ["O", "4e", 0.1551, 0.1566, 0.3439], ["O", "4e", 0.1627, 0.7129, 0.098], ["O", "4e", 0.2677, 0.0477, 0.5965], ["O", "4e", 0.2793, 0.2096, 0.7552], ["O", "4e", 0.2981, 0.6695, 0.9826], ["O", "4e", 0.3708, 0.0275, 0.3346], ["O", "4e", 0.4249, 0.5411, 0.3248], ["O", "4e", 0.4302, 0.2434, 0.4933], ["O", "4e", 0.4767, 0.6782, 0.7435]], "relaxed_in": "r²SCAN", "starting_structure": "a calculated one from the Materials Project"}, "ground_state": {"method": "r²SCAN", "program": "our DFT code", "energy_above_hull_meV_per_atom": 0, "magnetic_order_without_4f_moments": "none"}, "run_times": {"this_property": ["Our DFT code, r²SCAN single point with Bader charges (72 atoms, 48 k-points): 70 s on 16 vCPUs (AMD EPYC)."]}}